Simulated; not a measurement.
{"formula": "EuNi2Si2N", "space_group": "I4/mmm", "property": "orbital make-up of the electronic states", "method": {"name": "r²SCAN, with Löwdin's projections of the states", "program": "our DFT code", "known_error": "In our tests on 61 crystals, our DFT code and VASP agreed within 0.05 eV on a centre and 1 point on a share nine times in ten, but another choice of orbitals often changes a share by 10 to 60% of itself, and typically moves a centre by 0.1 eV, or by 0.3 for an early metal's d and 0.7 for a metal's p."}, "notes": ["Our DFT code projects the states on free atoms' orbitals, made orthogonal by Löwdin's method, and our own script averages over energy, so counts and shares are approximate.", "A shell's centre is the mean energy of the middle 80% of its filled states, over all its element's atoms, and its marks are the means around their 10% and 90% points. Its count includes its share of the bonds, so a formally empty shell has one too.", "Energies are from the Fermi level, and states are counted down to −12 eV. A shell may have gaps between its marks, so its centre is a mean and needn't be a level. Weight in a distant band can pull a mark far out, and the centre too.", "Densities of states are of both spins, and are converged to about 5%, except beside narrow peaks and in dips. Those at the Fermi level are averaged over about 0.1 eV, so beside a steep edge they take in its tail.", "The rest of the states lies in shells that aren't named, such as most elements' outer s, or in no orbital, as between the atoms. Most metals' empty p shells aren't projected on, so their neighbours' counts and shares take in part of that weight.", "The d shell of Eu is wide enough to take in part of the neighbours' states, so its weight in the filled states and at the Fermi level can be too high.", "These states are calculated without spin–orbit coupling, which would split Eu 4f.", "The remaining notes are on the crystal's structure and ground state.", "r²SCAN puts Eu's filled 4f levels too high, which narrows the gap of a compound of divalent Eu or closes it, and its volume can be 5% too small. It also binds trivalent Eu too weakly, by about 0.6 eV for each Eu atom beyond its usual error, in our test against measurement.", "r²SCAN can choose the wrong magnetic order in a metal."], "caution": "Some of these results are doubtful; see the notes after them.", "structure": {"cell": {"a": 3.765, "c": 11.88}, "sites": [["Eu", "2a", 0, 0, 0], ["Ni", "4d", 0, 0.5, 0.25], ["Si", "4e", 0, 0, 0.3546], ["N", "2b", 0, 0, 0.5]], "relaxed_in": "r²SCAN", "starting_structure": "a calculated one, made by putting other elements into a structure from the Materials Project or the Crystallography Open Database and relaxing it with the learned potential PET-OMat"}, "values": {"filled_shells": {"Eu 5d": {"electrons_per_atom": 1.6, "centre_eV": -3.63, "lower_mark_eV": -9.1, "upper_mark_eV": -0.5}, "Eu 4f": {"electrons_per_atom": 6.8, "centre_eV": -0.52, "lower_mark_eV": -0.7, "upper_mark_eV": -0.3}, "Ni 3d": {"electrons_per_atom": 8.9, "centre_eV": -2.59, "lower_mark_eV": -4.1, "upper_mark_eV": -1.3}, "Si 3p": {"electrons_per_atom": 2.5, "centre_eV": -4.35, "lower_mark_eV": -7.2, "upper_mark_eV": -1.3}, "N 2p": {"electrons_per_atom": 4.3, "centre_eV": -5.37, "lower_mark_eV": -10.0, "upper_mark_eV": -2.4}}, "states_at_the_fermi_level_per_eV_per_atom": 0.36, "mean_states_per_eV_per_atom_in_ranges_from_the_fermi_level": {"−1.5 to 0 eV": 1.13, "−0.3 to 0 eV": 0.62, "0 to 0.3 eV": 0.33, "0 to 1.5 eV": 0.35}, "shares_at_the_fermi_level_percent": {"Ni 3d": 34, "Eu 4f": 21, "Si 3p": 20, "Eu 5d": 13, "N 2p": 4, "the rest": 8}, "states_at_the_fermi_level_per_eV_per_atom_of_its_element": {"Eu 5d": 0.29, "Eu 4f": 0.45, "Ni 3d": 0.38, "Si 3p": 0.22, "N 2p": 0.087}}, "ground_state": {"method": "r²SCAN", "program": "our DFT code", "energy_above_hull_meV_per_atom": 6, "magnetic_order": "antiferromagnetic", "kind_of_order_is_decided_in_this_method": false}, "notes_on_the_results": {"notes": ["What a shell has below the lowest energy that is counted, as in the 2s bands of N, O and F, is left out, so its count can be short. That limit may run through a band here, so the marks and centres of N 2p may depend on it.", "Within 1.5 eV of the Fermi level the density of states, per eV and atom and averaged over about 0.1 eV, is highest (3.20) at −0.55 eV. It stays above half of that from −0.72 to −0.33 eV. Within 1.5 eV of the Fermi level it is lowest (0.18) at −1.45 eV.", "The remaining notes are on the crystal's structure and ground state.", "The magnetic order is undecided, since the lowest states are too close to rank with confidence."]}, "run_times": {"this_property": ["Our DFT code, r²SCAN single point with density of states (12 atoms, 500 k-points, 2,916-point k-mesh for the density of states, spin-polarised): 2.1 min on 16 vCPUs (Intel Xeon)."]}}